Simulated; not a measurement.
{"film": "amorphous Ga₂O₃", "defect": "an oxygen vacancy", "method": "Plane-wave PAW DFT in VASP 6.6.1, with the potentials In_d, Ga_d_GW, Zn, O and H, at 450 eV, in a periodic amorphous cell of about 72 metal atoms, made self-consistent at the one k-point (¼, ¼, ¼). Each run begins with a rough one in PBEsol, which in a charged cell gives a BRMIX warning, as it starts from neutral atoms. Every run is a single point at a structure that r²SCAN relaxed in our DFT code, in a cell that a learned potential had quenched. A defect's structure is a minimum from a search about one site. It needn't be the lowest there, nor its charge the stable one. The cell has one defect for about 100 O, and a uniform background cancels any charge. Its O are matched to the perfect film's by the least movement, which also names any vacant site, and a distance from the defect is from the nearest of that site and its H. r²SCAN and LAK are meta-GGAs, and HSE06 is a screened hybrid. A quadrupole coupling, as NMR sees it, is C_Q = eQV_zz/h, where V_zz is the largest principal value in size of the electric field gradient at the nucleus, with the atoms at rest and no spin. η is that tensor's asymmetry, from 0 to 1, and near 1 the sign of C_Q means little. Q is 2.85783 for ²H, −25.58 for ¹⁷O, 772 for ¹¹⁵In, 107 for ⁷¹Ga and 122 for ⁶⁷Zn, in mb (Pyykkö, Mol. Phys. 116, 1328, 2018), the last good to 8%. The cores are frozen, so their polarisation is left out. The atoms described are any H, any hydroxyl's O, the nearest metal to any H on metal and, where electrons are trapped, the nearby metal or pair of metals whose spheres gain most s electrons in r²SCAN. Beside an H, those must also match the metals that hold the electrons in our DFT code. If that leaves no O or no metal, the most changed one is added, which is that within 4 Å whose 1s level the defect moves most, up or down. In, Ga and Zn count as bonded to O within 2.65, 2.35 and 2.5 Å, and to H within 2.45, 2.2 and 2.25, and H to O within 1.3.", "film's_making": "The film is modelled by 8 cubic, periodic and stoichiometric cells of 180 atoms, with no surface and no hydrogen of their own. A learned potential cooled each from a melt, at 10 K/ps from 1,900 to 700 K, at no pressure. r²SCAN relaxed the cells to zero pressure, though a cube keeps a shear stress of about 1 GPa, and aged them: it put a vacancy (neutral, and +2) or a proton at each O, or a hydride beside each metal atom, relaxed, undid that and relaxed again, and kept any form that was over 0.04 eV lower with no O–O or metal–metal bond. A wider search can still find lower ones. A sputtered or ALD film isn't made so, and its structure may differ.", "known_errors": "Against PySCF's r²SCAN with all electrons in 11 small molecules, the gradients at In, Ga and Zn were on average 10 to 12% too small with the usual potentials, and 2 to 4% with semicore ones, which free the next s and p shells. With either they were about 4% too small at O, and 3% too large at H. In four cells of amorphous InGaZnO₄, semicore potentials raised In's by 10%, Ga's by 9% and Zn's by 4%. No value here is corrected for that. In five defects' cells with the usual potentials, a cutoff of 600 eV or four k-points moved an element's in r²SCAN by under 1% on average. No larger cell was tried, and no second code has repeated a film.", "lab_check": "Against seven measured couplings of Zn, Ga and O in crystalline oxides and hydroxides, r²SCAN's median miss was 20%, which misses our bar of 15%, LAK's 20% and HSE06's 18%. r²SCAN's were 20 to 26% too small at three Ga, 43% at the one Zn, and up to 17% too large at three O. With semicore potentials, which we tried afterwards, its median miss was 18%. We found none at In or H, or in a film.", "series": "Quadrupole couplings: oxygen vacancies in amorphous Ga₂O₃", "cell": {"name": "cell 4, site 179", "atoms_with_no_defect": "Ga72 O108", "side_Å": 12.82, "film's_density_g/cm³": 5.26}, "charge": "0", "metals_about_the_vacant_site_in_the_perfect_film": "Ga3", "atoms_within_4_Å_of_the_defect_or_described_below,_by_their_numbers_in_this_cell,_xyz_in_Å": "the vacant site: 0.00 0.00 0.00; Ga 8: 0.99 -0.01 1.27; Ga 66: -1.40 -0.42 0.69; O 167: 0.97 1.42 -1.78; O 174: 2.13 1.40 0.99; O 127: -0.92 -2.03 1.71; Ga 47: 1.41 -0.17 -2.60; O 120: -2.60 -1.40 -0.41; O 75: 2.06 -1.55 1.53; Ga 22: 1.83 2.48 -0.59; O 122: 0.43 -0.02 3.12; O 171: -2.43 0.62 2.04; O 166: -1.81 1.37 -2.61; O 103: 0.83 -1.90 -2.86; O 72: 0.56 -3.56 -0.34; O 123: -3.32 1.51 -0.28; O 89: -1.67 3.27 0.37; Ga 34: 2.13 -3.08 0.52; Ga 69: -0.04 -1.81 3.36; Ga 6: -2.31 2.77 -1.38", "nuclei": [{"nucleus": "¹⁷O of atom 171", "is": "the most changed O within 4 Å", "neighbours_(and_how_many_O_each_metal_has)": "Ga at 1.83 Å (4 O), Ga at 1.92 Å (5 O), Ga at 1.99 Å (3 O)", "from_the_defect_Å": 3.23, "in_the_perfect_film": "Ga at 1.86 Å (4 O), Ga at 1.90 Å (4 O), Ga at 1.94 Å (5 O)", "moved_from_there_Å": 0.05, "in_the_perfect_film_in_r²SCAN": {"C_Q_MHz": 6.52, "η": 0.12}, "C_Q_MHz": {"r²SCAN": 6.45, "LAK": 6.05, "HSE06": 6.66}, "η": {"r²SCAN": 0.09, "LAK": 0.08, "HSE06": 0.11}}, {"nucleus": "⁷¹Ga of atom 66", "is": "a metal with a share of the trapped electrons", "neighbours": "O at 1.90, 1.96 and 1.99 Å; nearest metal Ga at 2.49 Å", "from_the_defect_Å": 1.62, "in_the_perfect_film": "O at 1.84, 1.84, 1.89 and 1.90 Å; nearest metal Ga at 3.17 Å", "moved_from_there_Å": 0.25, "s_electrons_gained_in_r²SCAN": 0.13, "in_the_perfect_film_in_r²SCAN": {"C_Q_MHz": 12.4, "η": 0.51}, "C_Q_MHz": {"r²SCAN": -24.8, "LAK": -25.9, "HSE06": -26.0}, "η": {"r²SCAN": 0.27, "LAK": 0.28, "HSE06": 0.28}}, {"nucleus": "⁷¹Ga of atom 8", "is": "a metal with a share of the trapped electrons", "neighbours": "O at 1.84, 1.89 and 1.93 Å; nearest metal Ga at 2.49 Å", "from_the_defect_Å": 1.61, "in_the_perfect_film": "O at 1.87, 1.89, 1.92, 1.99 and 2.17 Å; nearest metal Ga at 2.90 Å", "moved_from_there_Å": 0.46, "s_electrons_gained_in_r²SCAN": 0.12, "in_the_perfect_film_in_r²SCAN": {"C_Q_MHz": -19.6, "η": 0.61}, "C_Q_MHz": {"r²SCAN": 17.7, "LAK": 18.4, "HSE06": 18.6}, "η": {"r²SCAN": 0.73, "LAK": 0.79, "HSE06": 0.75}}], "other_atoms_within_4_Å": {"columns": "the atom (and its neighbours), its distance from the defect in Å, C_Q in MHz in the perfect film in r²SCAN, the same here in r²SCAN, LAK and HSE06, and η here in r²SCAN", "rows": ["O 167 (Ga3) 2.47 5.46 5.15 -4.90 5.33 0.98", "O 174 (Ga3) 2.73 5.55 -3.82 -3.59 -3.95 0.90", "O 127 (Ga3) 2.81 6.71 5.98 5.66 6.14 0.19", "Ga 47 (4 O) 2.96 -17.7 28.8 28.7 29.6 0.86", "O 120 (Ga3) 2.98 6.59 6.48 6.21 6.61 0.19", "O 75 (Ga3, was Ga4) 3.00 3.70 5.24 4.96 5.37 0.41", "Ga 22 (4 O) 3.14 -32.9 -28.6 -28.6 -29.7 0.94", "O 122 (Ga3) 3.15 5.25 5.92 5.60 6.07 0.31", "O 166 (Ga3) 3.47 -5.81 -5.36 -5.07 5.54 1.00", "O 103 (Ga3) 3.53 5.84 6.18 5.82 6.33 0.34", "O 72 (Ga3) 3.62 3.87 4.00 3.81 4.07 0.69", "O 123 (Ga3) 3.66 3.87 4.00 3.80 4.06 0.79", "O 89 (Ga3) 3.69 3.76 4.14 3.89 4.25 0.30", "Ga 34 (4 O) 3.78 -19.6 -14.3 -14.2 -14.9 0.41", "Ga 69 (4 O, was 5 O) 3.81 -24.3 -25.7 -25.7 -26.6 0.27", "Ga 6 (5 O) 3.86 -11.1 10.2 10.2 10.5 0.61"]}, "run_times": ["r²SCAN ground state, with core levels and field gradients, in VASP, 2 runs (179 to 180 atoms): 483 to 690 s each on 16 vCPUs (Intel Xeon).", "LAK ground state, with core levels and field gradients, in VASP (179 atoms): 909 s on 16 vCPUs (AMD EPYC).", "HSE06 ground state, with core levels and field gradients, in VASP (179 atoms): 2,932 s on 16 vCPUs (AMD EPYC)."]}